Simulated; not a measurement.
{"formula": "CaRuAl4", "space_group": "Pmma", "property": "electric field gradients and quadrupole couplings", "method": {"name": "r²SCAN", "program": "dft", "known_error": "In our tests on 74 crystals, 83 quadrupole couplings of various elements lay typically 10% from the measured ones, and within 25% four times in five, though small ones can be far off."}, "notes": ["The gradients are for atoms at rest. Vzz is the tensor's principal value of largest size. A coupling is the size of eQVzz/h, for the isotope's tabulated quadrupole moment Q (Stone, IAEA, INDC(NDS)-0833, 2021). A site's number counts its element's sites in the structure's order."], "caution": "Some of these results are doubtful; see the notes after them.", "values": {"sites": {"Ca": {"Vzz_1e21_V_per_m2": -2.26, "asymmetry": 0.98, "isotope": "43Ca", "quadrupole_coupling_size_MHz": 2.23, "highest_NQR_line_MHz": 0.428}, "Ru": {"Vzz_1e21_V_per_m2": null}, "Al1": {"Vzz_1e21_V_per_m2": -6.4, "asymmetry": 0.18, "Vzz_axis": "towards a neighbouring Ru", "isotope": "27Al", "quadrupole_coupling_size_MHz": 22.7, "highest_NQR_line_MHz": 6.76}, "Al2": {"Vzz_1e21_V_per_m2": 2.39, "asymmetry": 0.4, "Vzz_axis": "along a", "isotope": "27Al", "quadrupole_coupling_size_MHz": 8.45, "highest_NQR_line_MHz": 2.46}, "Al3": {"Vzz_1e21_V_per_m2": 2.04, "asymmetry": 0.99, "isotope": "27Al", "quadrupole_coupling_size_MHz": 7.21, "highest_NQR_line_MHz": 1.91}}}, "structure": {"cell": {"a": 7.821, "b": 4.074, "c": 7.013}, "sites": [["Ca", "2e", 0.25, 0, 0.3814], ["Ru", "2e", 0.25, 0, 0.8088], ["Al", "2a", 0, 0, 0], ["Al", "2f", 0.25, 0.5, 0.0434], ["Al", "4j", 0.0683, 0.5, 0.7009]], "relaxed_in": "r²SCAN", "starting_structure": "a calculated one from the Alexandria database"}, "ground_state": {"method": "r²SCAN", "program": "dft", "energy_above_hull_meV_per_atom": 88, "magnetic_order": "none"}, "notes_on_the_results": {"notes": ["In 10²¹ V/m², Vzz comes out as +0.35 (asymmetry 0.38) at Ru. That isn't given as a value, since it changes much with the k-points.", "By Löwdin's projections, Al1's p orbital along the axis of Vzz holds 0.82 electrons, and the two across it 0.63 each on average; Al2's p orbital along the axis of Vzz holds 0.65 electrons, and the two across it 0.77 each on average; Al3's p orbital along the axis of Vzz holds 0.68 electrons, and the two across it 0.75 each on average. These counts move charge from anions to cations, so they compare only between sites with like neighbours, and to about 0.03 electron. In our tests an imbalance of under 0.2 electron followed the gradient poorly.", "At Ca, a coarser mesh of k-points may change the gradient by up to a quarter, or by 0.04 × 10²¹ V/m² where it is small.", "Where the asymmetry is near 1, Vzz's sign and axis say little."]}, "run_times": {"this_property": ["r²SCAN single point with electric field gradients, 2 runs (12 atoms): 6 s (400 k-points) and 13 s (840 k-points) on 16 vCPUs (AMD EPYC).", "r²SCAN single point (12 atoms, 400 k-points): 7 s on 16 vCPUs (AMD EPYC).", "Together these used 6.9 vCPU-minutes."]}}